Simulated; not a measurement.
{"reaction": "[MoO₂F₂(H₂O)₂] + H⁺ + e⁻ ⇌ [MoOF₂(OH)(H₂O)₂]", "what": "Reduction of Mo(VI) with 2 × fluoride, at a net charge of 0, to Mo(V), with a proton for each electron", "ligand": {"name": "fluoride", "as_a_neutral_molecule": "HF", "SMILES_without_its_movable_protons,_and_with_its_donors_numbered": "[F-:1]"}, "about": "An equilibrium in water at 25 °C and infinite dilution, of the sort that decides what wet etches, cleans and polishes dissolve and keep in solution. A complex here has one central atom, and is given in its lowest form found, with whatever number of bound waters that has. Ions and ligands are crossed to fill series, so many of these species would really precipitate, polymerise or react further, or form too slowly to be seen, and none of that is considered.", "series": ["Reduction of M(VI) with 2 × fluoride, at a net charge of 0, to M(V), with a proton for each electron", "Reduction of Mo(VI) with 2 × L, at a net charge of 0, to Mo(V), with a proton for each electron", "Reduction of Mo(VI) with n × fluoride, at a net charge of 0, to Mo(V), with a proton for each electron", "Reduction of Mo(VI) with 2 × fluoride, at a net charge of q, to Mo(V), with a proton for each electron"], "method": {"solvent": "There are two models of the water, both inside a continuum. The fuller one gives each solute 12 explicit outer waters, beyond any that are bound to its centre. The other has no outer waters. The continuum has no hydrogen bonds, and hydrates small or highly charged ions too weakly, so without outer waters a reaction that neutralises charge is often too favourable by many powers of ten.", "structures": "The learned potential OrbMol-v2, with a cheap continuum and corrections from DFT, searched the number of bound waters, the donors, the protons' places, the shape and the conformation. The lowest forms were then relaxed in B3LYP-D4 by PySCF, in C-PCM water with SMD's radii, with def2-SVP on H to F, def2-TZVP on heavier atoms (less the main groups' f functions), and diffuse functions on N, chalcogens and halogens. They were ranked by their free energy in ωB97M-V, the main method, less 8 kJ/mol for each bound water, which is our estimate of its gain from outer waters. The lowest was given outer waters, as were any close second and any likely form with one or two more bound waters, which may last only among outer ones. The lowest of those was then taken, by that method and the potential's vibrations, or by DFT's own where those were in doubt. It's used in every method. The model with no outer waters uses the form from which that cluster was begun, which needn't be its own lowest. Except under its clusters, a species is described below as it is with no outer waters.", "outer_waters": "The learned potential searched about 250 arrangements of the outer waters on that form, and B3LYP-D4 relaxed the whole of the likeliest cluster in which the solute keeps its protons and ligands. Its vibrations are from one-sided differences of DFT's forces, less the potential's estimate of their anharmonic error. A solute X has the chemical potential of X(H₂O)₁₂, less that of (H₂O)₁₂ at a twelfth of the liquid's concentration. One minimum so stands for the liquid's many arrangements. Bound waters may come off as it relaxes, which leaves more than 12 outer ones, and those further ones are subtracted at water's own chemical potential. The solute's conformation isn't searched again among the waters, so it may keep an inner hydrogen bond that they would really open. A free ligand, or an ion with only water's ligands, usually has the mean of two or three independent searches. Any CCSD(T) value with outer waters is ωB97M-V's, plus what CCSD(T) changes in the reaction without them, in which each proton is for this counted as H₃O⁺ less H₂O. There is none if a species has another form among the waters.", "free_energies": "All methods share the terms for nuclear motion: a rigid rotor with B3LYP-D4's unscaled harmonic vibrations, from differences of its forces, with Grimme's free-rotor entropy for modes under about 100 cm⁻¹. Small imaginary wavenumbers, which waters' nearly free turns often give, count as real. The terms include the spin's multiplicity and the symmetry number, which for a complex and its clusters is that of its donors on the nearest ideal polyhedron, halved if it's chiral and its ligand isn't. A linear complex has the whole molecule's, if that is larger. Other forms, conformers and orbital degeneracy aren't counted. Solutes are at 1 mol/L, and water is the pure liquid.", "stand_ins": "So it searched again, with a closed-shell element standing in for the centre, for the outer waters of [MoO₂F₂(H₂O)₂], and for the outer waters of [MoOF₂(OH)(H₂O)₂]. DFT relaxed both results with the real element, and the second was taken if it was clearly lower or a new form.", "energies": "Final energies are single points by PySCF, in the def2-TZVPD basis with density fitting, in SMD's continuum of water at 25 °C, with SMD18's radii for Br and I and at least 2 Å for each metal. Elements past Kr have def2's scalar-relativistic core potentials, and there is no other relativity, no spin–orbit coupling and no counterpoise correction. The second continuum is C-PCM, with 1.2 times the van der Waals radii (1.32 Å for H, and at least 2.4 Å for metals) and no surface tensions. The values in a vacuum are on the same structures. There most ions with two or more negative charges don't bind their last electrons, which only the basis holds in. Open shells are unrestricted. Several fillings of the centre's open shell were tried where its levels lie close.", "water": "With outer waters, a water molecule's chemical potential is the step from (H₂O)₁₂ to (H₂O)₁₃, by the means of about 16 searches of each. Without them, it's that of one molecule in the continuum, at 55.34 mol/L.", "electrons": "The electron is at the standard hydrogen electrode, with H₂ gas at 1 bar calculated in the same method.", "properties": "Charges, spins and Wiberg's bond orders are of ωB97M-V's orbitals in SMD, in intrinsic atomic orbitals that are built on the free atoms' Hartree–Fock orbitals. The frontier levels are that calculation's too, where the lowest empty one is often a diffuse state, and the dipole is about the centre of mass.", "tests": "Of 464 species that were searched again with twice the starts, 13 came out over 14 kJ/mol lower with outer waters, which is 2.5 powers of ten in a constant, and 13 as much higher. The largest fall was 25 kJ/mol. Of 925 searches of outer waters on ions that had several, 1 ended over 25 kJ/mol above their middle one, or the lower of two. Such a stray is left out, but wouldn't be noticed in a complex with a ligand, which nearly always has only one. In 189 reactions with no outer waters, ωB97M-V/def2-QZVPPD was 2.9 kJ/mol from the main method on average (4.2% of their free energies' mean size). In 189 reactions with no outer waters, ωB97M-V by Psi4 was 0.9 kJ/mol from the main method on average (1.3% of their free energies' mean size).", "runs": "The runs below include those on rival forms, whose warnings needn't apply to the forms that are used."}, "doubts": ["Some of these results are doubtful; see the notes after them."], "results": [{"model": "with 12 outer waters", "equation": "[MoO₂F₂(H₂O)₂] + H⁺ + e⁻ ⇌ [MoOF₂(OH)(H₂O)₂]", "known_error": "Against 76 potentials that were measured, or follow from measured constants, ωB97M-V's values with 12 outer waters were 0.20 V off on average (34% of their mean size), with a mean error of +0.12. The other methods' average misses were: PBE0-D3(BJ) 0.19, r²SCAN-D4 0.31, CCSD(T) 0.08 (on 12). Between like-charged cases that differ only in the ion or the ligand, the 104 changes were off by 35% of their measured mean size, and 96% of the 83 of 0.2 V or more had the right sign. Within one oxidation state, the 46 changes were off by 14% of their measured mean size, and 100% of the 35 of 0.2 V or more had the right sign. The check of ωB97M-V, whose marks were 0.3 V, 50% and 85%, was passed. For the 4 with this case's charges, the mean error was +0.08. Too few have this ion or this ligand to give an error for those.", "scatter": "Independent searches of one solute's outer waters scatter by about 6 kJ/mol, which here is a standard deviation of about 0.08 in the value.", "standard potential against the hydrogen electrode, in V": {"ωB97M-V": 0.45, "PBE0-D3(BJ)": 0.38, "r²SCAN-D4": -0.04}, "agreement": "The 3 methods differ in sign, and span 0.49, or 109% of ωB97M-V's value. They share the structures and the model of the water, whose errors aren't in that spread."}, {"model": "with no outer waters", "equation": "[MoO₂F₂(H₂O)₂] + H⁺ + e⁻ ⇌ [MoOF₂(OH)(H₂O)₂]", "known_error": "Against 76 potentials that were measured, or follow from measured constants, ωB97M-V's values with no outer waters were 0.47 V off on average (83% of their mean size), with a mean error of +0.43. The other methods' average misses were: PBE0-D3(BJ) 0.36, r²SCAN-D4 0.27, LC-ωPBE-D3(BJ) 0.44, CCSD(T) 0.29 (on 12). Between like-charged cases that differ only in the ion or the ligand, the 104 changes were off by 29% of their measured mean size, and 99% of the 83 of 0.2 V or more had the right sign. Within one oxidation state, the 46 changes were off by 18% of their measured mean size, and 100% of the 35 of 0.2 V or more had the right sign. The check of ωB97M-V, whose marks were 0.3 V, 50% and 85%, was missed. For the 4 with this case's charges, the mean error was +0.25. Too few have this ion or this ligand to give an error for those.", "standard potential against the hydrogen electrode, in V": {"ωB97M-V": 0.23, "PBE0-D3(BJ)": 0.09, "r²SCAN-D4": -0.28, "LC-ωPBE-D3(BJ)": 0.31}, "agreement": "The 4 methods differ in sign, and span 0.59, or 257% of ωB97M-V's value. They share the structures and the model of the water, whose errors aren't in that spread.", "in_another_continuum": {"ωB97M-V in C-PCM": 0.18}}], "change_per_unit_of_pH_V": -0.059, "free_energy's_parts_kJ_per_mol, with H₂ as the reductant": {"ωB97M-V energy in a vacuum": 10.8, "ωB97M-V SMD solvation": -54.5, "B3LYP-D4 nuclear motion, with spin and symmetry": 21.8, "total with no outer waters": -22.0, "ωB97M-V change to the model with outer waters": -21.3, "total with 12 outer waters": -43.2}, "species": [{"species": "[MoO₂F₂(H₂O)₂]", "spin": "singlet", "coordination_number": 6, "shape": "distorted octahedral", "opposite_each_other": ["H₂O and O", "H₂O and O"], "bonds_to_the_centre": [{"donor": "F", "B3LYP-D4_lengths_Å": [1.904, 1.906], "ωB97M-V_bond_orders": [0.6, 0.59]}, {"donor": "O", "B3LYP-D4_lengths_Å": [1.692, 1.693], "ωB97M-V_bond_orders": [1.79, 1.79]}, {"donor": "H₂O", "B3LYP-D4_lengths_Å": [2.322, 2.357], "ωB97M-V_bond_orders": [0.2, 0.18]}], "ωB97M-V_charges_e": {"Mo": 1.98, "F, on average": -0.55, "O, on average": -0.57, "H₂O, on average": 0.13}, "most_positive_proton": {"on": "O", "ωB97M-V_charge_e": 0.439, "B3LYP-D4_bond_length_Å": 0.972}, "ωB97M-V_levels_eV": {"highest filled": -11.383, "lowest empty": -0.14}, "ωB97M-V_dipole_D": 11.1, "ωB97M-V_SMD_solvation_energy_kJ_per_mol": -124.9, "B3LYP-D4_zero_point_energy_kJ_per_mol": 156.8, "symmetry_number": 2, "searched": {"relaxations by the learned potential": 264, "constitutions ranked by DFT": 16, "forms that DFT began to relax": 6}, "other_forms": [{"form": "[MoO₂F₂(H₂O)]", "spin": "singlet", "shape": "trigonal bipyramidal", "donors": {"F": 2, "O": 2, "H₂O": 1}, "free_energy_above_it_with_no_outer_waters_kJ_per_mol": {"ωB97M-V": 14.9, "PBE0-D3(BJ)": 10.2, "r²SCAN-D4": 17.0, "LC-ωPBE-D3(BJ)": 11.3}}], "B3LYP-D4_harmonic_wavenumbers_cm⁻¹": "93 95 138 160 161 202 212 223 262 278 281 291 366 394 474 573 577 604 611 938 1005 1576 1583 3742 3744 3817 3818", "B3LYP-D4_atoms_Å": "Mo 0.000 0.000 0.000; F 0.289 -1.870 -0.228; F 0.604 1.781 -0.299; O -1.603 0.121 -0.529; O -0.108 0.038 1.689; O 2.313 -0.199 0.054; O 0.561 -0.059 -2.289; H 2.691 -1.031 -0.276; H 2.834 0.513 -0.354; H 0.039 -0.687 -2.815; H 1.490 -0.251 -2.500", "its_clusters_with_outer_waters": [{"hydrogen_bonds_given_to_the_outer_waters": 4, "hydrogen_bonds_taken_from_them": 4, "ωB97M-V_charge_on_them_e": 0.18, "B3LYP-D4_bonds_to_the_centre_Å": {"F": [1.901, 1.905], "O": [1.701, 1.702], "H₂O": [2.287, 2.291]}, "ωB97M-V_chemical_potential_less_that_with_no_outer_waters_kJ_per_mol": -0.4}], "the_first_cluster's_B3LYP-D4_atoms_Å": "Mo 0.000 0.000 0.000; F 0.289 -1.883 -0.026; F 0.597 1.789 -0.232; O -1.437 0.006 -0.912; O -0.516 0.176 1.611; O 2.172 -0.265 0.664; O 1.132 -0.066 -1.990; H 2.639 -0.966 0.124; H 2.742 0.543 0.657; H 1.217 -0.967 -2.397; H 2.055 0.332 -1.995; O -1.462 -2.432 -2.676; H -1.562 -1.588 -2.197; H -1.912 -2.288 -3.523; O 2.574 4.315 -0.229; H 1.738 4.496 0.281; H 3.116 5.111 -0.130; O 2.706 1.948 3.372; H 2.589 0.980 3.510; H 3.075 2.010 2.466; O 3.245 -2.247 -0.783; H 4.059 -2.008 -1.252; H 2.593 -2.439 -1.490; O 3.681 2.016 0.675; H 4.635 2.131 0.801; H 3.326 2.893 0.368; O 0.105 2.707 2.989; H -0.273 1.910 2.577; H 1.049 2.458 3.160; O 0.019 2.074 -3.432; H -0.064 1.863 -4.374; H 0.322 1.239 -3.010; O 2.386 3.489 -2.906; H 2.341 3.845 -1.990; H 1.502 3.095 -3.087; O 0.274 4.697 1.137; H 0.190 3.985 1.825; H 0.234 5.531 1.627; O 3.506 1.111 -2.094; H 3.709 1.329 -1.163; H 3.196 1.973 -2.469; O 2.230 -0.812 3.404; H 3.012 -1.349 3.604; H 2.199 -0.762 2.423; O 1.270 -2.609 -2.857; H 0.281 -2.674 -2.854; H 1.545 -2.760 -3.774"}, {"species": "[MoOF₂(OH)(H₂O)₂]", "spin": "doublet", "spins_tried": ["doublet"], "ωB97M-V_⟨S²⟩": 0.756, "coordination_number": 6, "shape": "distorted octahedral", "opposite_each_other": ["F and H₂O", "F and OH", "H₂O and O"], "bonds_to_the_centre": [{"donor": "F", "B3LYP-D4_lengths_Å": [1.927, 1.963], "ωB97M-V_bond_orders": [0.6, 0.53]}, {"donor": "O", "B3LYP-D4_lengths_Å": [1.676], "ωB97M-V_bond_orders": [1.93]}, {"donor": "OH", "B3LYP-D4_lengths_Å": [1.941], "ωB97M-V_bond_orders": [0.74]}, {"donor": "H₂O", "B3LYP-D4_lengths_Å": [2.151, 2.391], "ωB97M-V_bond_orders": [0.33, 0.17]}], "ωB97M-V_charges_e": {"Mo": 1.88, "F, on average": -0.6, "H₂O, on average": 0.16, "OH": -0.46, "O": -0.54}, "ωB97M-V_spin_on_the_centre": 0.95, "most_positive_proton": {"on": "O", "ωB97M-V_charge_e": 0.451, "B3LYP-D4_bond_length_Å": 0.974}, "ωB97M-V_levels_eV": {"highest filled": -9.011, "lowest empty": 0.071}, "ωB97M-V_dipole_D": 14.89, "ωB97M-V_SMD_solvation_energy_kJ_per_mol": -179.5, "B3LYP-D4_zero_point_energy_kJ_per_mol": 183.5, "symmetry_number": 0.5, "searched": {"relaxations by the learned potential": 132, "constitutions ranked by DFT": 6, "forms that DFT began to relax": 7}, "other_forms": [{"form": "[MoOF₂(OH)(H₂O)]", "spin": "doublet", "shape": "trigonal bipyramidal", "donors": {"F": 2, "O": 1, "OH": 1, "H₂O": 1}, "free_energy_above_it_with_no_outer_waters_kJ_per_mol": {"ωB97M-V": 1.7, "PBE0-D3(BJ)": -3.9, "r²SCAN-D4": 2.5, "LC-ωPBE-D3(BJ)": -1.8}}], "B3LYP-D4_harmonic_wavenumbers_cm⁻¹": "112i 110 130 150 153 186 195 224 241 244 255 279 293 359 372 450 515 548 556 604 705 964 999 1569 1621 3712 3755 3758 3784 3835", "B3LYP-D4_atoms_Å": "Mo 0.000 0.000 0.000; F -0.399 -1.339 1.327; F 1.700 0.358 0.914; O 0.863 1.049 -1.668; O 1.537 -1.655 -0.785; O -1.132 -0.995 -1.222; O -0.944 1.287 0.513; H 2.478 -1.416 -0.778; H -1.137 -0.725 -2.155; H 0.669 0.742 -2.571; H 1.817 1.241 -1.634; H 1.365 -2.031 -1.663", "its_clusters_with_outer_waters": [{"hydrogen_bonds_given_to_the_outer_waters": 5, "hydrogen_bonds_taken_from_them": 4, "ωB97M-V_charge_on_them_e": 0.23, "B3LYP-D4_bonds_to_the_centre_Å": {"F": [1.941, 1.998], "O": [1.686], "OH": [1.941], "H₂O": [2.083, 2.341]}, "ωB97M-V_chemical_potential_less_that_with_no_outer_waters_kJ_per_mol": -21.7}], "the_first_cluster's_B3LYP-D4_atoms_Å": "Mo 0.000 0.000 0.000; F 0.110 -1.395 1.345; F 1.949 0.334 0.285; O 0.185 1.007 -1.814; O 0.989 -1.688 -1.286; O -1.612 -0.865 -0.648; O -0.605 1.287 0.906; H 1.971 -1.709 -1.452; H -2.230 -0.337 -1.209; H -0.506 0.858 -2.527; H 1.079 1.065 -2.305; H 0.574 -1.739 -2.183; O -4.590 -3.697 -1.616; H -3.603 -3.615 -1.675; H -4.757 -4.154 -0.778; O 2.358 1.152 -3.204; H 3.111 1.085 -2.574; H 2.376 0.309 -3.714; O -5.630 -1.164 -1.599; H -5.275 -2.090 -1.610; H -6.289 -1.137 -2.309; O 3.581 -1.884 -2.017; H 3.979 -1.028 -1.750; H 3.320 -1.758 -2.954; O -1.919 -3.264 -1.865; H -1.251 -3.846 -1.440; H -1.817 -2.408 -1.373; O -3.570 0.579 -1.974; H -3.571 1.260 -1.262; H -4.349 -0.016 -1.833; O -1.578 0.529 -3.723; H -2.428 0.585 -3.211; H -1.640 1.169 -4.449; O -0.308 -1.937 -3.725; H -0.802 -1.090 -3.810; H -0.922 -2.543 -3.251; O -3.163 2.428 0.033; H -2.328 2.092 0.411; H -3.790 2.419 0.772; O 2.302 -1.341 -4.447; H 2.499 -1.489 -5.384; H 1.386 -1.666 -4.302; O 4.150 0.704 -1.153; H 3.424 0.667 -0.490; H 4.874 1.207 -0.750; O 0.315 -4.307 -0.525; H 0.891 -4.908 -1.022; H 0.655 -3.406 -0.728"}], "notes_on_the_results": {"doubts": ["[MoOF₂(OH)(H₂O)₂]: It has an imaginary wavenumber of 112i cm⁻¹, which was counted as real, so it may not be a minimum."]}, "run_times": ["a search by a learned potential (OrbMol-v2, with a cheap continuum), with single points by B3LYP-D4 in C-PCM water in PySCF, 2 runs (3 to 14 atoms): 18 to 106 s each on 8 vCPUs (AMD EPYC, Intel Xeon).", "relaxation of the likeliest forms by B3LYP-D4 in C-PCM water, in PySCF, 4 runs (11 to 12 atoms): 94 to 439 s each on 8 vCPUs (AMD EPYC, Intel Xeon).", "a search by a learned potential (OrbMol-v2, with a cheap continuum), with single points and forces by B3LYP-D4 in C-PCM water in PySCF, 2 runs (12 to 14 atoms): 150 to 156 s each on 8 vCPUs (AMD EPYC, Intel Xeon).", "relaxation of the likeliest forms by B3LYP-D4 in C-PCM water, in PySCF (3 atoms): 17 s on 4 vCPUs (AMD EPYC).", "vibrations by B3LYP-D4 in C-PCM water, in PySCF, 6 runs (2 to 11 atoms): 5 to 330 s each on 4 vCPUs (AMD EPYC, Intel Xeon).", "def2-TZVPD single points in PySCF, in four functionals in SMD water, and in ωB97M-V also in C-PCM and a vacuum, 7 runs (2 to 12 atoms): 5 to 397 s each on 4 vCPUs (AMD EPYC, Intel Xeon).", "a search for forms with more bound waters by a learned potential (OrbMol-v2, with a cheap continuum), with single points by B3LYP-D4 in C-PCM water in PySCF (14 atoms): 38 s on 8 vCPUs (AMD EPYC).", "a search of outer waters by a learned potential (OrbMol-v2, with a cheap continuum), 2 runs (47 to 48 atoms): 731 to 830 s each on 32 vCPUs (AMD EPYC).", "relaxation with outer waters by B3LYP-D4 in C-PCM water, in PySCF, 4 runs (47 to 48 atoms): 490 to 1,110 s each on 16 vCPUs (AMD EPYC, Intel Xeon).", "a search of outer waters by a learned potential (OrbMol-v2, with a cheap continuum), with a closed-shell stand-in for the centre, 2 runs (47 to 48 atoms): 1,062 to 1,176 s each on 32 vCPUs (AMD EPYC).", "vibrations with outer waters by B3LYP-D4 in C-PCM water, in PySCF, 4 runs (47 to 48 atoms): 1,323 to 1,985 s each on 32 vCPUs (AMD EPYC, Intel Xeon).", "def2-TZVPD single points in PySCF, in three functionals in SMD water, 2 runs (47 to 48 atoms): 947 to 1,106 s each on 16 vCPUs (AMD EPYC).", "vibrations by B3LYP-D4 in C-PCM water, in PySCF (12 atoms): 110 s on 16 vCPUs (AMD EPYC).", "relaxation by B3LYP-D4 in C-PCM water, in PySCF (2 atoms): 17 s on 4 vCPUs (AMD EPYC)."]}